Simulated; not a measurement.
{"material": "amorphous Si₅₂C₄₀N₈ at 2.439 g/cm³", "family": "covalent amorphous films", "design": {"base": "Si", "second": "N", "second_percent": 8, "third": "C", "third_percent": 40, "fourth": null, "fourth_percent": 0, "packing": 93}, "nominal_atomic_percent": {"C": 40.0, "N": 8.0, "Si": 52.0}, "method": "One cell of this glass, which learned potentials quenched from the melt and DFT then relaxed. One cell's values scatter about the glass's. Springs hindered gas molecules from forming while it was hot, and where there is Si they also hinder any O from bonding to C or H. The density is an input. So fast a quench leaves far more dangling bonds than a real film has, and the composition may really crystallise or unmix. VASP then calculated the cells in r²SCAN+rVV10 at one k-point, without spin. A cell counts as relaxed if no force is over 0.15 eV/Å. A learned potential proposes how the ions follow a strain or a field, and directions in which it slides are pinned. That can leave one cell's modulus a fifth too high. The moduli are Voigt's averages, an upper bound. Neighbours are counted within 0.4 Å of the sum of their covalent radii but not across four-membered rings, and their means are over the atoms other than hydrogen. The mean bond length averages each kind of bond's median, and leaves out bonds to hydrogen. The formation energy is from the elements' crystals and molecules, whose runs had their own cutoff and k-meshes, with no correction. The electrons' responses are plain r²SCAN's. The spectrum is of independent electrons on a finer mesh, with the empty bands raised by HSE06's shift. The index is at 633 nm, from ε∞ in a finite field, with that spectrum's dispersion. A defect's absorption can pull a cell's index below √ε∞.", "check_against_measurements": {"summary": "Against measurements on deposited films, at their measured densities, this method's mean error, and its root-mean-square error in a change, were: Young's modulus 15% high and 31% (9 cases, and 4 with no value); index 31% high and 76% (10 cases, and 7 with no value); dielectric constant κ 4% low and 23% (13 cases, and 1 with no value). Over amorphous materials of all sorts, they were 1% high and 2% for 50 bond lengths, and 1% high and 13% for 53 coordination numbers. The index did no better than predicting no change. No formation energy or thermal conductivity was compared.", "properties": {"Young's modulus": {"bar": "missed, with an error in a change of 31%, against a bar of 22% and 143% for predicting no change", "least_change_taken_as_resolved": "37%"}, "dielectric constant κ": {"bar": "missed, with an error in a change of 23%, against a bar of 15% and 40% for predicting no change", "least_change_taken_as_resolved": "27%"}, "mean bond length": {"bar": "missed, with an error in a change of 2.7% among films, against a bar of 2% and 22% for predicting no change", "least_change_taken_as_resolved": "4%"}, "mean coordination number": {"bar": "missed, with an error in a change of 13% (15% among films), against a bar of 10% and 69% for predicting no change", "least_change_taken_as_resolved": "17%"}}, "failed": {"refractive index": "an error in a change of 76%, against a bar of 3.5% and 18% for predicting no change"}}, "atoms_in_the_cell": {"C": 40, "N": 8, "Si": 52}, "density_g_per_cm3": 2.439, "youngs_modulus_gpa": 199.77, "mean_coordination": 3.78, "mean_bond_length_angstrom": 1.951, "formation_energy_ev_per_atom": 0.09, "pressure_gpa": -13.427, "static_dielectric_constant": 11.585, "refractive_index": 2.924, "bulk_modulus_gpa": 83.261, "shear_modulus_gpa": 90.795, "electronic_dielectric_constant": 7.071, "hse06_gap_between_levels_at_gamma_ev": 1.803, "failures": [], "structure_from_the_learned_potential": {"cubic_cell_side_angstrom": 11.181, "positions_angstrom": {"C": [[7.407, 0.651, 5.223], [11.151, 9.08, 5.676], [3.067, 2.534, 0.544], [11.16, 1.51, 1.24], [10.965, 7.223, 10.274], [7.835, 5.189, 6.762], [9.175, 7.281, 4.611], [10.466, 3.635, 6.183], [9.819, 0.251, 7.471], [5.931, 9.381, 9.561], [1.137, 6.326, 4.977], [9.836, 4.559, 9.135], [8.287, 0.518, 1.939], [2.552, 10.648, 4.89], [1.148, 2.592, 8.572], [5.756, 3.989, 1.743], [0.008, 6.898, 2.21], [10.207, 9.795, 2.689], [10.331, 6.711, 7.352], [2.476, 3.753, 5.767], [5.054, 5.94, 8.019], [5.261, 1.604, 3.059], [1.455, 9.3, 0.673], [6.704, 4.24, 9.843], [6.782, 1.452, 8.016], [4.329, 1.277, 5.957], [3.132, 0.151, 9.809], [0.698, 4.452, 0.13], [5.345, 4.048, 5.447], [10.39, 1.233, 4.321], [7.841, 8.541, 0.846], [0.802, 9.117, 8.677], [7.929, 7.044, 9.264], [1.832, 5.59, 8.323], [7.968, 3.22, 3.946], [8.672, 3.29, 0.859], [4.129, 3.117, 8.568], [10.566, 4.385, 3.113], [2.221, 1.801, 3.439], [5.93, 1.433, 10.956]], "N": [[3.778, 5.099, 10.823], [10.048, 10.133, 11.038], [6.129, 6.654, 0.297], [2.27, 4.761, 2.53], [8.834, 1.191, 10.182], [5.207, 10.179, 6.772], [8.033, 5.8, 2.361], [7.378, 8.25, 6.898]], "Si": [[5.487, 5.059, 0.137], [2.728, 3.565, 3.784], [8.493, 4.142, 10.423], [2.26, 5.55, 6.247], [0.052, 6.164, 0.524], [9.588, 6.153, 3.103], [3.764, 0.9, 4.14], [1.433, 9.223, 4.524], [2.52, 4.305, 0.762], [0.524, 4.21, 9.341], [0.95, 2.877, 6.551], [6.061, 0.635, 6.471], [0.272, 0.926, 8.552], [10.835, 7.197, 5.65], [5.893, 2.554, 9.27], [0.599, 8.787, 2.264], [10.588, 3.386, 1.35], [7.305, 7.012, 1.454], [1.101, 1.117, 4.814], [2.067, 10.558, 8.412], [9.652, 4.886, 7.261], [7.837, 1.537, 0.417], [9.904, 3.17, 4.466], [3.536, 10.825, 6.533], [0.195, 9.043, 10.535], [4.978, 3.496, 3.554], [7.456, 6.892, 5.712], [4.788, 5.836, 6.204], [10.541, 9.61, 7.462], [9.375, 6.245, 10.087], [8.95, 9.865, 1.273], [6.872, 8.079, 10.488], [9.161, 0.291, 5.541], [7.142, 3.961, 5.511], [7.148, 1.284, 3.525], [10.462, 0.615, 10.712], [6.795, 5.58, 8.437], [3.675, 5.081, 8.998], [6.039, 9.061, 7.771], [0.629, 7.104, 8.572], [8.863, 7.926, 7.875], [4.067, 3.006, 6.542], [4.953, 10.828, 10.409], [7.613, 4.081, 2.242], [2.739, 10.577, 0.455], [4.965, 2.254, 1.201], [10.118, 0.56, 2.589], [2.876, 2.08, 9.603], [0.911, 5.58, 3.28], [8.395, 0.901, 8.537], [1.933, 1.375, 1.567], [9.658, 9.257, 4.454]]}}, "structure_relaxed_by_dft": {"cubic_cell_side_angstrom": 11.181, "positions_angstrom": {"C": [[7.373, 1.073, 5.443], [11.062, 9.107, 5.676], [3.064, 2.555, 0.558], [11.148, 1.531, 1.284], [10.98, 7.204, 10.254], [7.839, 5.053, 6.744], [9.133, 7.24, 4.596], [10.464, 3.615, 6.173], [9.773, 0.249, 7.555], [6.165, 9.426, 9.401], [1.247, 6.612, 4.933], [9.849, 4.544, 9.118], [8.261, 0.531, 1.992], [2.523, 10.524, 4.881], [1.164, 2.596, 8.581], [5.758, 3.981, 1.741], [11.166, 6.924, 2.188], [10.152, 9.808, 2.72], [10.321, 6.688, 7.346], [2.441, 3.796, 5.75], [5.094, 6.05, 7.979], [5.254, 1.604, 3.088], [1.381, 9.364, 0.666], [6.739, 4.277, 9.832], [6.461, 1.064, 8.335], [4.243, 1.219, 6.008], [3.266, 0.141, 9.814], [0.709, 4.466, 0.126], [5.368, 3.961, 5.465], [10.386, 1.235, 4.368], [7.834, 8.568, 0.823], [0.785, 9.123, 8.669], [7.957, 7.033, 9.227], [1.867, 5.638, 8.295], [7.982, 3.202, 3.851], [8.695, 3.301, 0.865], [4.138, 3.189, 8.575], [10.587, 4.418, 3.134], [2.212, 1.771, 3.48], [5.979, 1.504, 10.995]], "N": [[3.783, 5.128, 10.818], [10.051, 10.135, 11.072], [6.138, 6.681, 0.263], [2.272, 4.769, 2.536], [8.811, 1.14, 10.247], [5.179, 10.067, 6.698], [8.028, 5.815, 2.336], [7.408, 8.135, 6.811]], "Si": [[5.495, 5.086, 0.131], [2.72, 3.56, 3.798], [8.526, 4.147, 10.432], [2.348, 5.624, 6.213], [0.035, 6.163, 0.518], [9.579, 6.154, 3.093], [3.767, 0.846, 4.15], [1.429, 8.961, 4.568], [2.532, 4.337, 0.762], [0.533, 4.227, 9.337], [0.953, 2.887, 6.537], [5.946, 0.562, 6.54], [0.264, 0.942, 8.603], [10.771, 7.228, 5.664], [5.873, 2.656, 9.34], [0.532, 8.81, 2.308], [10.594, 3.407, 1.367], [7.328, 7.03, 1.408], [1.091, 1.045, 4.849], [2.076, 10.556, 8.427], [9.659, 4.86, 7.251], [7.846, 1.585, 0.477], [9.921, 3.172, 4.458], [3.49, 10.725, 6.503], [0.147, 9.026, 10.5], [4.985, 3.495, 3.586], [7.461, 6.745, 5.683], [4.917, 5.829, 6.117], [10.518, 9.598, 7.465], [9.394, 6.229, 10.046], [8.916, 9.889, 1.306], [6.93, 8.099, 10.434], [9.129, 0.384, 5.622], [7.184, 3.575, 5.58], [7.17, 1.401, 3.546], [10.472, 0.628, 10.772], [6.841, 5.58, 8.404], [3.692, 5.156, 8.976], [6.024, 8.87, 7.652], [0.635, 7.108, 8.548], [8.868, 7.908, 7.839], [4.044, 3.0, 6.529], [5.452, 11.166, 9.737], [7.622, 4.095, 2.222], [2.547, 10.674, 0.39], [4.963, 2.246, 1.231], [10.092, 0.567, 2.641], [2.904, 2.11, 9.626], [0.933, 5.648, 3.269], [8.288, 0.66, 8.693], [1.912, 1.422, 1.615], [9.568, 9.302, 4.487]]}}, "run_times": ["melt and quenches on learned NEPs in LAMMPS, and an anneal on PET-MAD-S 1.6, 6 runs (100 atoms): 2,176 to 3,932 s each on 4 vCPUs (AMD EPYC, Intel Xeon).", "r²SCAN+rVV10 relaxation in VASP, 6 runs (100 atoms): 337 to 972 s each on 16 vCPUs (AMD EPYC).", "r²SCAN response to a field in VASP, 4 runs (100 atoms): 668 to 1,720 s each on 16 vCPUs (AMD EPYC, Intel Xeon).", "r²SCAN response to a field in VASP (again, by damped steps, as the Born charges had missed their sum rule) (100 atoms): 4,449 s on 16 vCPUs (AMD EPYC).", "r²SCAN+rVV10 force constants in VASP, 4 runs (100 atoms): 529 to 720 s each on 16 vCPUs (AMD EPYC).", "r²SCAN+rVV10 elastic constants in VASP, 6 runs (100 atoms): 598 to 1,206 s each on 16 vCPUs (AMD EPYC, Intel Xeon).", "HSE06 levels in VASP, 4 runs (100 atoms): 91 to 117 s each on 16 vCPUs (AMD EPYC).", "r²SCAN optical spectrum in VASP, 4 runs (100 atoms): 465 to 512 s each on 16 vCPUs (AMD EPYC)."]}